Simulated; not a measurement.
{"formula": "Sc2MgCSb", "space_group": "P4/mmm", "property": "electric field gradients and quadrupole couplings", "method": {"name": "r²SCAN", "program": "dft", "known_error": "In our tests on 74 crystals, 83 quadrupole couplings of various elements lay typically 10% from the measured ones, and within 25% four times in five, though small ones can be far off."}, "notes": ["The gradients are for atoms at rest. Vzz is the tensor's principal value of largest size. A coupling is the size of eQVzz/h, for the isotope's tabulated quadrupole moment Q (Stone, IAEA, INDC(NDS)-0833, 2021).", "Spin–orbit coupling is left out, which can move the gradients at and beside Sb. In our tests it moved some heavy elements' by next to nothing, and Bi's in Bi₂Se₃ by over half."], "caution": "Some of these results are doubtful; see the notes after them.", "structure": {"cell": {"a": 4.553, "c": 4.347}, "sites": [["Sc", "2e", 0, 0.5, 0.5], ["Mg", "1a", 0, 0, 0], ["C", "1b", 0, 0, 0.5], ["Sb", "1c", 0.5, 0.5, 0]], "relaxed_in": "r²SCAN", "starting_structure": "a calculated one from the Open Quantum Materials Database"}, "values": {"sites": {"Sc": {"Vzz_1e21_V_per_m2": -12.1, "asymmetry": 0.17, "isotope": "45Sc", "quadrupole_coupling_size_MHz": 64.2, "highest_NQR_line_MHz": 13.7}, "Mg": {"Vzz_1e21_V_per_m2": -4.75, "asymmetry": 0.0, "isotope": "25Mg", "quadrupole_coupling_size_MHz": 22.9, "highest_NQR_line_MHz": 6.86}, "C": {"Vzz_1e21_V_per_m2": 1.66, "asymmetry": 0.0}, "Sb": {"Vzz_1e21_V_per_m2": -5.27, "asymmetry": 0.0, "Vzz_axis": "along c", "isotope": "121Sb", "quadrupole_coupling_size_MHz": 69.2, "highest_NQR_line_MHz": 20.8}}}, "ground_state": {"method": "r²SCAN", "program": "dft", "energy_above_hull_meV_per_atom": 0, "magnetic_order": "none"}, "notes_on_the_results": {"notes": ["By Löwdin's projections, Sb's p orbital along the axis of Vzz holds 1.39 electrons, and the two across it 1.44 each on average. These counts move charge from anions to cations, so they compare only between sites with like neighbours, and to about 0.03 electron. In our tests an imbalance of under 0.2 electron followed the gradient poorly.", "At Sc, Mg and C, a coarser mesh of k-points may change the gradient by up to a quarter, or by 0.04 × 10²¹ V/m² where it is small."]}, "run_times": {"this_property": ["r²SCAN single point with electric field gradients, 2 runs (5 atoms): 16 s (1,960 k-points) and 19 s (4,212 k-points) on 4 vCPUs (AMD EPYC).", "r²SCAN single point (5 atoms, 972 k-points): 17 s on 4 vCPUs (AMD EPYC).", "Together these used 3.5 vCPU-minutes."]}}